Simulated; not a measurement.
{"formula": "Ba2Zn2Ga2Cr7Sn2O22", "space_group": "P-3m1", "property": "relaxed structure and formation energy", "method": {"name": "r²SCAN+U (U = 1 eV on Cr)", "program": "dft", "known_error": "On oxides and halides with a U in our tests, it missed measured formation enthalpies by 0.03 eV per atom and volumes by 1% on average. Its competing phases and elements may have used any of our builds. Put on one zero, their energies agreed within 0.13 meV per atom in nine of ten, but about one magnetic run in fifty ended in another state."}, "notes": ["A learned potential took the relaxation's first steps, and DFT finished it. No distortion of lower symmetry was looked for, except any that an order of spins or orbitals brings, so the crystal may be unstable against one.", "The values with spin–orbit coupling rest on a further run, with no atom moved and the spins started along c. All the others leave it out.", "The hull is built from a list of measured and predicted phases of these elements, in the same method. Most of those were relaxed by a learned potential and then loosely by DFT, which in a few left the potential's cell as it was.", "The energies of the metals with a U, and of O₂, F₂ and Cl₂, each have a shift that is fitted to measured formation enthalpies.", "The states at the Fermi level are averaged over about 0.1 eV.", "A label such as Cr1 counts that element's sites, in the structure's order.", "Our list of phases has no other structure of this formula, so none was compared.", "The relaxed crystal is itself among the listed phases, one from the Materials Project.", "r²SCAN+U can choose the wrong magnetic order, or give one to a crystal that really has none."], "caution": "Some of these results are doubtful; see the notes after them.", "values": {"formation_energy_eV_per_atom": -2.363, "energy_above_hull_meV_per_atom": 0, "band_gap_eV": 0.0, "states_at_fermi_level_per_eV_per_atom": 0.23, "unenhanced_sommerfeld_coefficient_mJ_per_K2_per_mol_of_atoms": 0.55, "density_g_per_cm3": 5.84, "volume_Å3_per_atom": 11.52, "magnetic_order": "ferrimagnetic", "kind_of_order_is_decided_in_this_method": false, "net_moment_μB_per_formula_unit": 14.0, "formation_energy_with_spin_orbit_eV_per_atom": -2.362, "band_gap_with_spin_orbit_eV": 0.0, "states_at_fermi_level_with_spin_orbit_per_eV_per_atom": 0.23, "dimensions_of_bonding": 3, "is_polar": false, "nearest_neighbours_Å": {"Ga–O": 1.83, "Cr–O": 1.95, "Zn–O": 1.96, "Sn–O": 2.07, "Ba–O": 2.9}, "neighbours": {"Ba": "12 O (3 at 2.90, 6 at 2.95 and 3 at 3.08 Å) [BaO₁₂ cuboctahedron]", "Zn": "4 O (3 at 1.96 and 1 at 1.99 Å) [ZnO₄ tetrahedron]", "Ga": "4 O (3 at 1.83 and 1 at 1.89 Å) [GaO₄ tetrahedron, angles 105 to 113°]", "Cr1 and Cr2": "6 O at 1.95 to 2.00 Å [CrO₆ octahedron, angles 83 to 97°]", "Sn": "6 O (3 at 2.07 and 3 at 2.08 Å) [SnO₆ octahedron, angles 86 to 95°]", "O1": "1 Ga at 1.89 Å and 3 Cr at 1.99 Å", "O2 and O3": "3 Cr at 1.98 to 2.00 Å and 1 Zn at 1.96 to 1.99 Å", "O4": "1 Ga at 1.83 Å, 1 Sn at 2.07 Å (Ga–O–Sn 127°) and 3 Ba (1 at 2.90 and 2 at 2.95 Å)", "O5": "2 Cr at 1.95 Å, 1 Sn at 2.08 Å and 1 Ba at 3.08 Å"}, "shortest_distances_of_other_pairs_Å": {"Cr–Cr": 2.91, "Ga–Cr": 3.37, "Zn–Cr": 3.43, "Ba–Ga": 3.47, "Ga–Sn": 3.49, "Ga–Ga": 3.62, "Cr–Sn": 3.62, "Zn–Zn": 3.63, "Ba–Sn": 3.67, "Zn–Sn": 3.88}, "lowest_mixture_of_other_formulas": [{"formula": "ZnCr2O4", "space_group": "Fd-3m", "share_of_atoms": 0.378, "formation_energy_eV_per_atom": -2.261, "structure_is_from": "the Materials Project"}, {"formula": "BaGa3Cr9O19", "space_group": "P6_3mc", "share_of_atoms": 0.256, "formation_energy_eV_per_atom": -2.414, "structure_is_by_analogy": true}, {"formula": "BaSnO3", "space_group": "Pm-3m", "share_of_atoms": 0.148, "formation_energy_eV_per_atom": -2.552, "structure_is_from": "the Materials Project"}, {"formula": "BaGa4O7", "space_group": "P6_3/m", "share_of_atoms": 0.09, "formation_energy_eV_per_atom": -2.402, "structure_is_by_analogy": true}, {"formula": "SnO2", "space_group": "P4_2/mnm", "share_of_atoms": 0.074, "formation_energy_eV_per_atom": -1.968, "structure_is_from": "the Materials Project"}, {"formula": "BaCrO4", "space_group": "Pnma", "share_of_atoms": 0.054, "formation_energy_eV_per_atom": -2.51, "structure_is_from": "the Materials Project"}], "energy_above_that_mixture_meV_per_atom": -15}, "structure": {"cell": {"a": 5.881, "c": 14.231}, "sites": [["Ba", "2d", "1/3", "2/3", 0.4247], ["Zn", "2d", "1/3", "2/3", 0.9551], ["Ga", "2c", 0, 0, 0.3728], ["Cr", "1a", 0, 0, 0], ["Cr", "6i", 0.1685, 0.8315, 0.1688], ["Sn", "2d", "1/3", "2/3", 0.6826], ["O", "2c", 0, 0, 0.2396], ["O", "2d", "1/3", "2/3", 0.0952], ["O", "6i", 0.1509, 0.8491, 0.9121], ["O", "6i", 0.1733, 0.8267, 0.5931], ["O", "6i", 0.493, 0.507, 0.2409]], "relaxed_in": "r²SCAN+U (U = 1 eV on Cr)", "before_relaxation": {"source": "a calculated one from the Materials Project", "space_group": "P-3m1", "cell": {"a": 5.969, "c": 14.49}, "sites": [["Ba", "2d", "1/3", "2/3", 0.425], ["Zn", "2d", "1/3", "2/3", 0.9555], ["Ga", "2c", 0, 0, 0.373], ["Cr", "1a", 0, 0, 0], ["Cr", "6i", 0.1685, 0.8315, 0.1701], ["Sn", "2d", "1/3", "2/3", 0.6818], ["O", "2c", 0, 0, 0.2407], ["O", "2d", "1/3", "2/3", 0.0959], ["O", "6i", 0.1503, 0.8497, 0.9118], ["O", "6i", 0.1731, 0.8269, 0.5924], ["O", "6i", 0.493, 0.507, 0.2426]]}}, "notes_on_the_results": {"notes": ["Through its 12 O, Ba shares faces with 3 Ba and 4 Sn, edges with 3 Ga and 3 Cr, and corners with 6 Ba and 3 Ga. Through its 4 O, Zn shares corners with 12 Cr. Through its 4 O, Ga shares edges with 3 Ba, and corners with 3 Ba, 3 Cr and 3 Sn. Through its 6 O, Cr1 shares edges with 6 Cr, and corners with 6 Zn. Through its 6 O, Cr2 shares edges with 1 Ba and 5 Cr, and corners with 3 Zn, 1 Ga and 2 Sn. Through its 6 O, Sn shares faces with 4 Ba, and corners with 3 Ga and 6 Cr.", "The formation energy is relative to bcc Ba, hcp Zn, α-Ga, Cr's fitted energy, grey Sn and O₂'s fitted energy.", "The magnetic order is undecided, since the lowest states are too close to rank with confidence.", "Occupations of the d shells' natural orbitals, out of 1 for each spin, with U = 1 eV on Cr: Cr1, majority 0.98 × 3, 0.31 × 2 and minority 0.25 × 2, 0.09 × 3; Cr2, majority 0.98 × 2, 0.90, 0.34, 0.31 and minority 0.25 × 2, 0.11, 0.09 × 2.", "The electrons with a U may settle in several states, and this is the lowest that a search found in this cell.", "Its Fermi level lies less than 0.1 eV below a gap of about 2.3 eV, with 1 hole between them for every 37 atoms. A functional without exact exchange, or a high symmetry, can spread out a carrier that the real crystal traps.", "The crystal comes out as a metal with its U, which suits insulators: a U favours moments, and an order of charges or orbitals that would open a gap can be missed."]}, "run_times": {"relaxation_and_ground_state": ["The learned potential PET-OMat, first guess at the structure, which DFT may not use (37 atoms): 14 s on 4 vCPUs (AMD EPYC).", "r²SCAN+U single point, 33 runs: from 12 s (37 atoms, 36 k-points, spin-polarised, light settings) to 3.6 min (74 atoms, 144 k-points, spin-polarised) on 16 vCPUs (AMD EPYC), summing to 36 min.", "r²SCAN+U search for the lowest filling of the orbitals, 2 runs (37 atoms, 9 k-points, spin-polarised, light settings): 32 s to 3.2 min each on 4 vCPUs (AMD EPYC).", "r²SCAN+U relaxation, 8 runs (spin-polarised): from 50 s (37 atoms, 144 k-points, 5 steps) to 3.7 min (37 atoms, 144 k-points, 7 steps) on 16 vCPUs (AMD EPYC), summing to 21 min.", "r²SCAN+U single point with band energies, 2 runs (37 atoms, 288 k-points, spin-polarised): 48 s (bands at 26 k-points) and 96 s (bands at 99 k-points) on 16 vCPUs (AMD EPYC).", "r²SCAN+U single point with density of states (37 atoms, 50 k-points, 400-point k-mesh for the density of states, spin-polarised): 41 s on 16 vCPUs (AMD EPYC).", "r²SCAN+U+SOC single point with density of states (37 atoms, 50 k-points, 400-point k-mesh for the density of states): 2.1 min on 16 vCPUs (AMD EPYC).", "Together these used 17 vCPU-hours."]}}